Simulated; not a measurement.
{"formula": "Sc5Pd6Ag", "space_group": "Immm", "property": "relaxed structure and formation energy", "method": {"name": "r²SCAN", "program": "dft", "known_error": "On alloys and other crystals with few anions or none in our tests, it missed measured formation enthalpies by 0.05 eV per atom and volumes by 1.5% on average. Its competing phases and elements may have used any of our builds. Put on one zero, their energies agreed within 0.13 meV per atom in nine of ten, but about one magnetic run in fifty ended in another state."}, "notes": ["A learned potential took the relaxation's first steps, and DFT finished it. No distortion of lower symmetry was looked for, except any that an order of spins or orbitals brings, so the crystal may be unstable against one.", "The hull is built from a list of measured and predicted phases of these elements, in the same method. Most of those were relaxed by a learned potential and then loosely by DFT, which in a few left the potential's cell as it was.", "In our tests the cohesive energies of 22 transition metals missed by 0.4 eV per atom on average, and a compound carries its elements' errors in proportion.", "The states at the Fermi level are averaged over about 0.1 eV.", "A label such as Sc1 counts that element's sites, in the structure's order.", "The formation energy is relative to hcp Sc (ferromagnetic in r²SCAN, unlike the real metal; the moments lower that metal by about 40 meV per Sc atom), fcc Pd (ferromagnetic in r²SCAN, unlike the real metal; the moments lower that metal by about 10 meV per Pd atom) and fcc Ag.", "Our list of phases has no other structure of this formula, so none was compared."], "values": {"formation_energy_eV_per_atom": -0.829, "energy_above_hull_meV_per_atom": 11, "cohesive_energy_eV_per_atom": 4.8, "band_gap_eV": 0.0, "states_at_fermi_level_per_eV_per_atom": 0.61, "unenhanced_sommerfeld_coefficient_mJ_per_K2_per_mol_of_atoms": 1.45, "density_g_per_cm3": 7.7, "volume_Å3_per_atom": 17.46, "magnetic_order": "none", "dimensions_of_bonding": 3, "is_polar": false, "nearest_neighbours_Å": {"Sc–Pd": 2.75, "Pd–Ag": 2.94}, "neighbours": {"Sc1": "8 Pd (4 at 2.75 and 4 at 2.84 Å), 4 Sc at 3.30 Å and 2 Ag at 3.31 Å", "Sc2": "8 Pd (2 at 2.77, 2 at 2.88 and 4 at 2.90 Å), 2 Ag at 3.11 Å and 4 Sc (2 at 3.32 and 2 at 3.34 Å)", "Sc3": "8 Pd (2 at 2.75 and 6 at 2.79 Å) and 6 Sc (2 at 3.30, 2 at 3.32 and 2 at 3.34 Å)", "Pd1": "6 Sc (2 at 2.75, 2 at 2.77 and 2 at 2.79 Å), 2 Ag at 2.94 Å and 5 Pd (1 at 2.98 and 4 at 3.31 Å)", "Pd2": "7 Sc at 2.75 to 2.90 Å, 1 Ag at 2.94 Å and 5 Pd (2 at 3.14, 1 at 3.15 and 2 at 3.31 Å)", "Ag": "8 Pd at 2.94 Å and 6 Sc (4 at 3.11 and 2 at 3.31 Å)"}, "lowest_mixture_of_other_formulas": [{"formula": "Sc3Pd4", "space_group": "R-3", "share_of_atoms": 0.729, "formation_energy_eV_per_atom": -0.918, "structure_is_by_analogy": true}, {"formula": "ScPd", "space_group": "Pm-3m", "share_of_atoms": 0.167, "formation_energy_eV_per_atom": -0.908, "structure_is_from": "the Materials Project"}, {"formula": "ScAg4", "space_group": "I4/m", "share_of_atoms": 0.104, "formation_energy_eV_per_atom": -0.187, "structure_is_from": "the Materials Project"}], "energy_above_that_mixture_meV_per_atom": 11}, "structure": {"cell": {"a": 4.612, "b": 6.62, "c": 13.722}, "sites": [["Sc", "2a", 0, 0, 0], ["Sc", "4i", 0, 0, 0.3481], ["Sc", "4j", 0.5, 0, 0.1719], ["Pd", "4h", 0, 0.275, 0.5], ["Pd", "8l", 0, 0.2379, 0.1727], ["Ag", "2d", 0.5, 0, 0.5]], "relaxed_in": "r²SCAN", "before_relaxation": {"source": "a calculated one from the Alexandria database", "space_group": "Immm", "cell": {"a": 4.646, "b": 6.663, "c": 13.813}, "sites": [["Sc", "2a", 0, 0, 0], ["Sc", "4i", 0, 0, 0.3477], ["Sc", "4j", 0.5, 0, 0.1715], ["Pd", "4h", 0, 0.275, 0.5], ["Pd", "8l", 0, 0.2371, 0.1731], ["Ag", "2d", 0.5, 0, 0.5]]}}, "notes_on_the_results": {"notes": ["The relaxed crystal is itself among the listed phases, one from Alexandria.", "No lower state came from starting with parallel or opposed spins."]}, "run_times": {"relaxation_and_ground_state": ["The learned potential PET-MAD, first guess at the structure, which DFT may not use (12 atoms): 11 s on 4 vCPUs (AMD EPYC).", "r²SCAN single point, 9 runs (12 atoms): from 11 s (48 k-points, spin-polarised) to 34 s (160 k-points, spin-polarised, light settings) on 4 vCPUs (Intel Xeon), summing to 3.2 min.", "r²SCAN single point, 2 runs: 10 s (12 atoms, 432 k-points) and 15 s (24 atoms, 80 k-points, spin-polarised, light settings) on 16 vCPUs (AMD EPYC).", "r²SCAN relaxation, 2 runs (12 atoms): 17 s (432 k-points, 4 steps) and 18 s (192 k-points, 6 steps) on 16 vCPUs (AMD EPYC).", "r²SCAN single point with band energies (12 atoms, 192 k-points, bands at 175 k-points): 18 s on 16 vCPUs (AMD EPYC).", "Together these used 34 vCPU-minutes."]}}